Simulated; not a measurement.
{"guest": "Cu", "face": "Mo(321)", "about": "Cu in place of Mo, from the face inwards. That bears on whether it gathers at the face of a growing film of Mo, or is buried in it. The face was cut from the crystal with a = 3.15 Å. It has narrow (110) terraces, between close-packed steps.", "method": "Plane-wave PAW DFT in VASP 6.6.1, with its usual datasets at 450 eV. rev-vdW-DF2 made the structures, from the proposals of the learned potential PET-MAD. RPBE, BEEF-vdW and r²SCAN+rVV10 are single points on those, with all lengths scaled to each one's own lattice. The face is an ideal one, in a small cell with no other defect, and energies are electronic unless they say otherwise. The slab is Mo39, 9.9 Å thick with its lowest 12 atoms held, in a cell of 0.56 nm² by 23.6 Å. Its k-mesh is 3×3 for structures and 4×5 shifted for energies, which are extrapolated from a Gaussian smearing of 0.2 eV, and have a dipole correction. The slab's runs have no spin, and each state was tested for a magnet from one start in rev-vdW-DF2. Against rev-vdW-DF2's, lengths are +0.9% in RPBE, +0.6% in BEEF-vdW, +0.0% in r²SCAN+rVV10. The guest is counted from solid Cu, and the atom that it replaces from solid Mo.", "search": "One Mo atom was replaced in each of 4 of its planes. At each site, PET-MAD relaxed 32 starts up to 1.5 Å off the site, and DFT the lowest one or two that stayed within 2.4 Å of it and left the other atoms on theirs. Any structure in which whole planes of the film had slid was set aside, even if lower, since these values are for the unfaulted film. The guest may be lower between the atoms, on top of the face, or where a neighbour has filled the site, none of which is sought here, and nor is any barrier.", "known_errors": ["Our check against measurements, mostly quoted ones, had only lone atoms in pure metals, with no halogen and only two on a lattice site. It added the interstitials' zero-point energies. For the deepest H's energy against the enthalpy of solution in the bulk, in 14 cases (H), rev-vdW-DF2 was off by a mean 0.11 eV (24% of their mean size), and by 21% in the changes between them, which met our mark. The first figure is 42% in RPBE, 52% in BEEF-vdW and 23% in r²SCAN+rVV10. For the face's state against the deepest, beside the enthalpy of segregation, in 15 cases (C, S, Si and H), rev-vdW-DF2 was off by a mean 0.29 eV (23% of their mean size), and by 56% in the changes between them, which missed our mark. The first figure is 25% in RPBE, 25% in BEEF-vdW and 30% in r²SCAN+rVV10. Those on a lattice site were off by 0.70 eV (50%) and 0.75 eV (79%), against measurements that we had marked beforehand as weak.", "In random samples, the differences between a case's states and tops moved by a mean 0.01 eV (1% of their mean size) and at most 0.10 eV, in 174 cases, with two more k-points each way in rev-vdW-DF2. Lone atoms' formation energies then moved by a mean 0.01 eV (1% of their mean size) and at most 0.14 eV, in 171 cases. The Bader charges' grid wasn't tested.", "Our DFT code, a second code with its own datasets, differed on the energies between states and tops by a mean 0.02 eV (1% of their mean size) and at most 0.14 eV, in 122 cases, and in r²SCAN+rVV10 by a mean 0.02 eV (1% of their mean size) and at most 0.15 eV, in 122 cases. It didn't repeat the formation energies.", "On lattice sites, a larger slab moved those differences in rev-vdW-DF2 by a mean 0.11 eV (13% of their mean size) and at most 0.53 eV, in 18 cases, and the formation energies by a mean 0.09 eV (5% of their mean size) and at most 0.59 eV, in 20 cases.", "Between the atoms, a larger slab moved those differences in rev-vdW-DF2 by a mean 0.08 eV (4% of their mean size) and at most 0.37 eV, in 9 cases, and the formation energies by a mean 0.05 eV (4% of their mean size) and at most 0.20 eV, in 9 cases.", "With three times the starts, on the same potential, 1 of 119 states and 1 of 15 tops were new or over 0.05 eV lower."], "sites": [{"site_under_the_outermost_atoms_Å": 0.0, "the_guest_lies": "in the site", "formation_energy_eV": {"rev-vdW-DF2": -0.27, "RPBE": -0.27, "BEEF-vdW": -0.32, "r²SCAN+rVV10": -0.21, "range": "0.11 eV, 41% of their mean size", "signs": "agree"}, "energy_over_that_at_4.0_Å_eV": {"rev-vdW-DF2": -1.34, "RPBE": -1.33, "BEEF-vdW": -1.4, "r²SCAN+rVV10": -1.38, "range": "0.07 eV, 5% of their mean size", "signs": "agree"}, "in_rev-vdW-DF2": {"move_off_the_site_Å": 0.05, "height_over_the_clean_face's_outermost_atoms_Å": -0.02, "nearest_neighbours_Å": {"Mo": [2.55, 2.68, 2.72, 2.75, 2.84, 2.97, 2.98, 3.03]}, "bader_charge_e": -0.4, "largest_move_of_a_film_atom_Å": 0.08, "it_and_its_neighbours_Å": "Cu 0.00 0.00 -0.02; Mo -0.85 -0.46 -2.38; Mo 0.99 2.03 -1.48; Mo 0.96 -2.44 -0.77; Mo -2.75 0.02 0.00; Mo 2.84 -0.02 0.00; Mo 1.86 -0.44 -2.30; Mo -1.76 1.93 -1.46; Mo -1.78 -2.35 -0.76"}}, {"site_under_the_outermost_atoms_Å": 0.7, "the_guest_lies": "in the site", "formation_energy_eV": {"rev-vdW-DF2": 0.23, "RPBE": 0.23, "BEEF-vdW": 0.19, "r²SCAN+rVV10": 0.33, "range": "0.14 eV, 57% of their mean size", "signs": "agree"}, "energy_over_that_at_4.0_Å_eV": {"rev-vdW-DF2": -0.84, "RPBE": -0.84, "BEEF-vdW": -0.89, "r²SCAN+rVV10": -0.85, "range": "0.05 eV, 6% of their mean size", "signs": "agree"}, "in_rev-vdW-DF2": {"move_off_the_site_Å": 0.02, "height_over_the_clean_face's_outermost_atoms_Å": -0.77, "nearest_neighbours_Å": {"Mo": [2.62, 2.72, 2.72, 2.74, 2.75, 2.78, 3.0, 3.04, 3.06, 3.11]}, "bader_charge_e": -0.36, "largest_move_of_a_film_atom_Å": 0.08, "it_and_its_neighbours_Å": "Cu 0.00 0.00 -0.77; Mo -0.82 -0.49 -3.21; Mo 1.01 1.98 -2.34; Mo 0.99 -2.43 -1.47; Mo -0.89 2.48 -0.02; Mo -2.75 0.04 -0.75; Mo 2.78 -0.01 -0.74; Mo -1.70 1.92 -2.32; Mo -1.76 -2.37 -1.47; Mo 1.89 -0.45 -3.13; Mo 1.86 2.38 -0.04"}}, {"site_under_the_outermost_atoms_Å": 2.3, "the_guest_lies": "in the site", "formation_energy_eV": {"rev-vdW-DF2": 1.21, "RPBE": 1.21, "BEEF-vdW": 1.21, "r²SCAN+rVV10": 1.32, "range": "0.11 eV, 9% of their mean size", "signs": "agree"}, "energy_over_that_at_4.0_Å_eV": {"rev-vdW-DF2": 0.13, "RPBE": 0.14, "BEEF-vdW": 0.12, "r²SCAN+rVV10": 0.14, "range": "0.02 eV, 15% of their mean size", "signs": "agree"}, "in_rev-vdW-DF2": {"move_off_the_site_Å": 0.07, "height_over_the_clean_face's_outermost_atoms_Å": -2.4, "nearest_neighbours_Å": {"Mo": [2.7, 2.7, 2.71, 2.71, 2.73, 2.75, 2.75, 2.77, 2.94, 2.97, 3.06, 3.08, 3.09, 3.1]}, "bader_charge_e": -0.27, "largest_move_of_a_film_atom_Å": 0.16, "it_and_its_neighbours_Å": "Cu 0.00 0.00 -2.40; Mo 0.97 0.51 0.07; Mo -0.95 -0.49 -4.88; Mo 0.90 -2.44 -3.17; Mo 0.90 1.97 -4.03; Mo 2.73 0.00 -2.36; Mo -2.75 0.00 -2.34; Mo -0.95 2.41 -1.48; Mo -1.03 -1.97 -0.75; Mo 1.66 -1.84 -0.81; Mo -1.82 0.44 -0.09; Mo 1.78 -0.48 -4.84; Mo -1.81 1.92 -3.99; Mo 1.76 2.37 -1.47; Mo -1.81 -2.40 -3.16"}}, {"site_under_the_outermost_atoms_Å": 4.0, "the_guest_lies": "in the site", "formation_energy_eV": {"rev-vdW-DF2": 1.07, "RPBE": 1.07, "BEEF-vdW": 1.09, "r²SCAN+rVV10": 1.18, "range": "0.11 eV, 10% of their mean size", "signs": "agree"}, "in_rev-vdW-DF2": {"move_off_the_site_Å": 0.02, "height_over_the_clean_face's_outermost_atoms_Å": -4.02, "nearest_neighbours_Å": {"Mo": [2.72, 2.73, 2.73, 2.74, 2.74, 2.75, 2.77, 2.78, 3.09, 3.09, 3.11, 3.12, 3.14, 3.14]}, "bader_charge_e": -0.33, "largest_move_of_a_film_atom_Å": 0.08, "it_and_its_neighbours_Å": "Cu 0.00 0.00 -4.02; Mo 0.87 1.95 -5.71; Mo 2.73 0.00 -4.01; Mo 0.87 -2.44 -4.88; Mo -0.94 2.43 -3.16; Mo -0.94 -1.97 -2.35; Mo 0.88 0.51 -1.47; Mo -2.77 0.00 -4.02; Mo -0.97 -0.50 -6.57; Mo 1.77 2.38 -3.19; Mo 1.77 -1.92 -2.37; Mo 1.75 -0.49 -6.54; Mo -1.84 1.90 -5.68; Mo -1.84 -2.41 -4.85; Mo -1.86 0.47 -1.53"}}], "doubts": ["Some of these results are doubtful; see the notes after them."], "notes_on_the_results": {"doubts": ["The state at 0.0 Å may be a magnet, as its test with spin gave no usable energy."]}, "run_times": ["rev-vdW-DF2 single points on a crystal at several volumes in VASP, 2 runs (1 atoms): 353 to 406 s each on 16 vCPUs (AMD EPYC).", "RPBE single points on a crystal at several volumes in VASP, 2 runs (1 atoms): 24 to 25 s each on 16 vCPUs (AMD EPYC).", "BEEF-vdW single points on a crystal at several volumes in VASP, 2 runs (1 atoms): 333 to 420 s each on 16 vCPUs (AMD EPYC).", "r²SCAN+rVV10 single points on a crystal at several volumes in VASP, 2 runs (1 atoms): 81 to 94 s each on 16 vCPUs (AMD EPYC).", "a search with the learned potential PET-MAD, 5 runs (39 atoms): 23 to 47 s each on 16 vCPUs (AMD EPYC, Intel Xeon).", "rev-vdW-DF2 relaxation of a slab in VASP, with the learned potential PET-MAD choosing the steps, 6 runs (39 atoms): 638 to 1,164 s each on 16 vCPUs (AMD EPYC, Intel Xeon).", "rev-vdW-DF2 single point on a slab in VASP, with Bader's charges by critic2, 5 runs (39 atoms): 408 to 635 s each on 16 vCPUs (AMD EPYC, Intel Xeon).", "RPBE, BEEF-vdW and r²SCAN+rVV10 single points on a slab in VASP, 5 runs (39 atoms): 1,914 to 3,648 s each on 16 vCPUs (AMD EPYC, Intel Xeon).", "rev-vdW-DF2 test for spin in VASP, 5 runs (39 atoms): 1,031 to 6,576 s each on 16 vCPUs (AMD EPYC, Intel Xeon)."]}